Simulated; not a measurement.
{"material": "amorphous As₂₃Sb₂₁S₅₆", "family": "chalcogenide glasses", "design": {"Ge": 0, "As": 23, "Sb": 21, "Si": 0, "Ga": 0, "chalcogens": {"S": 100}}, "nominal_atomic_percent": {"As": 23, "Sb": 21, "S": 56.0}, "method": "A learned potential (a NEP fitted to r²SCAN-D3) cooled 16 melts of about 400 atoms from 1400 K at 0.5 K/ps in LAMMPS. The melts were cooled under 0.1 GPa, which was then released. The densities and neighbours are the potential's, at 300 K, over the 16 that stayed amorphous. The mean coordination counts an atom's neighbours, which lie within 1.18 times the sum of the covalent radii. The neighbours are counted in the same way. The rest are means over small cells, which the potential quenched faster. r²SCAN-D3 in the DFT code relaxed the atoms without spin, in a cell whose volume the potential had set, and HSE06 was run on the result. A gap lies between a cell's highest filled and lowest empty levels at Γ. The gap without tail states leaves about four orbitals per hundred atoms out of each band. The formation energy is from the elements' crystals, with no correction. The quench is many orders of magnitude faster than any real melt's, and the glass has no hydrogen or pores, so a deposited film may be denser or lighter. This composition may crystallise or unmix when it is really melted. In tests r²SCAN-D3 lowered the potential's resting cells by 20 to 75 meV/atom, so the potential's structures are approximate. No glass with Sb and without Ge was compared with measurements. In such selenides this potential has given Sb four Se at 2.72 Å, where measured Ge–Ga–Sb–Se glasses have three at 2.58 Å, so this network may be its artefact.", "check_against_measurements": {"summary": "This method's density was compared with 44 bulk chalcogenide glasses. It was 5% low on average and 12% low at worst, and a change between any two was off by 4.4% (root mean square). Between like glasses of one series it did no better than keeping the volume of an atom constant. The error follows the composition, for a reason that is unchecked. Ge–As–Se glasses with at most 25% Ge and at least 60% Se were 6 to 10% too light and GeS₂ 12%, while selenides with 33 to 40% Ge were within 2%, glasses with Ga within about 3%, and tellurides 0 to 5% too light. The number density is the same quantity over the known mean mass, so it has the same errors. No deposited film was compared, and nor was any gap, formation energy or coordination number.", "properties": {"density": {"bar": "met", "least_change_taken_as_resolved": "13%"}, "number density": {"bar": "met", "least_change_taken_as_resolved": "13%"}}}, "density_g_per_cm3": {"mean": 3.599, "standard_error": 0.007}, "atoms_per_nm3": {"mean": 35.677, "standard_error": 0.074}, "mean_coordination": {"mean": 2.467, "standard_error": 0.002}, "formation_energy_ev_per_atom": {"mean": -0.132, "standard_error": 0.003}, "r2scan_gap_ev": {"mean": 1.103, "standard_error": 0.185}, "r2scan_gap_without_tail_states_ev": {"mean": 1.91, "standard_error": 0.037}, "hse06_gap_ev": {"mean": 1.495, "standard_error": 0.219}, "hse06_gap_without_tail_states_ev": {"mean": 2.401, "standard_error": 0.036}, "each_glass_density_g_per_cm3": [3.614, 3.556, 3.635, 3.585, 3.591, 3.666, 3.61, 3.594, 3.57, 3.61, 3.557, 3.627, 3.59, 3.565, 3.616, 3.602], "neighbours": {"As": {"As": {"number": 0.715, "distance_angstrom": 2.546}, "Sb": {"number": 0.072, "distance_angstrom": 2.777}, "S": {"number": 2.217, "distance_angstrom": 2.281}}, "Sb": {"As": {"number": 0.079, "distance_angstrom": 2.777}, "Sb": {"number": 0.007, "distance_angstrom": 2.955}, "S": {"number": 2.971, "distance_angstrom": 2.506}}, "S": {"As": {"number": 0.91, "distance_angstrom": 2.281}, "Sb": {"number": 1.114, "distance_angstrom": 2.506}, "S": {"number": 0.001, "distance_angstrom": 2.019}}}, "small_cells": {"asked": 6, "relaxed": 6, "with_hse06": 6, "whose_relaxation_ended_early": 0, "with_crystalline_order": 0}, "run_times": ["a learned potential's quench at 0.5 K/ps in LAMMPS, 4 melts to a run, 4 runs (400 atoms): 4,699 to 6,970 s each on 4 vCPUs (AMD EPYC, Intel Xeon).", "a learned potential's quench of 6 small cells in LAMMPS (82 atoms): 250 s on 4 vCPUs (AMD EPYC).", "r²SCAN-D3 relaxation, 6 runs (81 to 82 atoms): 55 to 523 s each on 16 vCPUs (AMD EPYC, Intel Xeon).", "r²SCAN-D3 single point, 6 runs (81 to 82 atoms): 8 to 21 s each on 16 vCPUs (AMD EPYC, Intel Xeon).", "HSE06 single point, 6 runs (81 to 82 atoms): 20 to 62 s each on 16 vCPUs (AMD EPYC, Intel Xeon)."]}